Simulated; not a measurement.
{"formula": "Al2GeO4F2", "space_group": "Pnma", "property": "shifts of the vibrations at Γ with pressure", "method": {"name": "harmonic modes at Γ, from force constants by perturbation theory in r²SCAN, in cells with 2% less and more volume, with the shape and atoms relaxed", "program": "The DFT code, with our own scripts for the modes and their slopes", "known_error": "In our tests on 14 insulators without moments, half of 62 measured slopes, all under 10 cm⁻¹ per GPa, were met within 0.4, and nine in ten within 1.1."}, "notes": ["A Grüneisen parameter is −d ln ν/d ln V, and a slope is that times the frequency over the bulk modulus, both at zero pressure and 0 K.", "In our tests, two codes' Grüneisen parameters differed by up to 0.15 for lines above 170 cm⁻¹, and mostly by up to 0.4 for those from 90 to 150, and none under 90 was compared. For a line near 90 cm⁻¹ that pressure softens fast, they were −5.9 and −4.4.", "Polar modes are taken at their transverse frequencies.", "The remaining notes are on the crystal's structure and ground state.", "The gap in r²SCAN is typically 20 to 30% too narrow, by our tests."], "structure": {"cell": {"a": 8.988, "b": 8.529, "c": 4.758}, "sites": [["Al", "8d", 0.131, 0.082, 0.093], ["Ge", "4c", 0.4399, 0.25, 0.9003], ["O", "4c", 0.0345, 0.25, 0.2786], ["O", "4c", 0.2462, 0.25, 0.9563], ["O", "8d", 0.0088, 0.5838, 0.2063], ["F", "8d", 0.249, 0.5534, 0.8959]], "relaxed_in": "r²SCAN", "starting_structure": "a measured one from the Crystallography Open Database"}, "values": {"highest_mode_slope_cm-1_per_GPa": 5.4, "highest_mode_gruneisen_parameter": 0.89, "least_gruneisen_parameter_of_modes_from_50_cm-1": -0.03, "modes": [{"frequency_cm-1": 139, "symmetry": "Ag", "allowed_in": "Raman", "gruneisen_parameter": 0.9, "slope_cm-1_per_GPa": 0.8, "kinetic_energy_and_motion": "F 73%"}, {"frequency_cm-1": 145, "symmetry": "Au", "allowed_in": "neither Raman nor infrared", "gruneisen_parameter": 0.7, "slope_cm-1_per_GPa": 0.7, "kinetic_energy_and_motion": "Ge 40%, F 28%, O 17%"}, {"frequency_cm-1": 158, "symmetry": "B1g", "allowed_in": "Raman", "gruneisen_parameter": 1.9, "slope_cm-1_per_GPa": 2.1, "kinetic_energy_and_motion": "F 79%"}, {"frequency_cm-1": 159, "symmetry": "B2u", "allowed_in": "infrared", "gruneisen_parameter": 0.3, "slope_cm-1_per_GPa": 0.3, "kinetic_energy_and_motion": "F 51%, Al 23%, O 21%"}, {"frequency_cm-1": 166, "symmetry": "B3u", "allowed_in": "infrared", "gruneisen_parameter": 0.1, "slope_cm-1_per_GPa": 0.1, "kinetic_energy_and_motion": "Ge 50%, O 37%"}, {"frequency_cm-1": 168, "symmetry": "B1u", "allowed_in": "infrared", "gruneisen_parameter": 1.4, "slope_cm-1_per_GPa": 1.6, "kinetic_energy_and_motion": "F 70%, O 25%"}, {"frequency_cm-1": 170, "symmetry": "Au", "allowed_in": "neither Raman nor infrared", "gruneisen_parameter": 1.26, "slope_cm-1_per_GPa": 1.5, "kinetic_energy_and_motion": "F 45%, Al 26%, O 20%"}, {"frequency_cm-1": 174, "symmetry": "Ag", "allowed_in": "Raman", "gruneisen_parameter": 0.53, "slope_cm-1_per_GPa": 0.6, "kinetic_energy_and_motion": "Ge 66%, O 20%"}, {"frequency_cm-1": 177, "symmetry": "B3g", "allowed_in": "Raman", "gruneisen_parameter": 0.59, "slope_cm-1_per_GPa": 0.7, "kinetic_energy_and_motion": "F 47%, Al 27%, O 17%"}, {"frequency_cm-1": 199, "symmetry": "B2g", "allowed_in": "Raman", "gruneisen_parameter": 0.43, "slope_cm-1_per_GPa": 0.6, "kinetic_energy_and_motion": "Ge 49%, O 33%"}, {"frequency_cm-1": 205, "symmetry": "B3g", "allowed_in": "Raman", "gruneisen_parameter": 0.32, "slope_cm-1_per_GPa": 0.5, "kinetic_energy_and_motion": "Ge 52%, O 21%"}, {"frequency_cm-1": 220, "symmetry": "B1g", "allowed_in": "Raman", "gruneisen_parameter": 0.49, "slope_cm-1_per_GPa": 0.8, "kinetic_energy_and_motion": "Ge 53%, O 29%, F 17%"}, {"frequency_cm-1": 223, "symmetry": "Au", "allowed_in": "neither Raman nor infrared", "gruneisen_parameter": 0.87, "slope_cm-1_per_GPa": 1.3, "kinetic_energy_and_motion": "F 60%, O 18%"}, {"frequency_cm-1": 223, "symmetry": "B1u", "allowed_in": "infrared", "gruneisen_parameter": 0.22, "slope_cm-1_per_GPa": 0.3, "kinetic_energy_and_motion": "Ge 67%, O 18%"}, {"frequency_cm-1": 225, "symmetry": "Ag", "allowed_in": "Raman", "gruneisen_parameter": 0.71, "slope_cm-1_per_GPa": 1.1, "kinetic_energy_and_motion": "Ge 51%, O 32%"}, {"frequency_cm-1": 230, "symmetry": "B2g", "allowed_in": "Raman", "gruneisen_parameter": 0.49, "slope_cm-1_per_GPa": 0.8, "kinetic_energy_and_motion": "Ge 47%, O 35%"}, {"frequency_cm-1": 240, "symmetry": "B3u", "allowed_in": "infrared", "gruneisen_parameter": 0.19, "slope_cm-1_per_GPa": 0.3, "kinetic_energy_and_motion": "F 63%, O 20%"}, {"frequency_cm-1": 241, "symmetry": "B2g", "allowed_in": "Raman", "gruneisen_parameter": 0.46, "slope_cm-1_per_GPa": 0.8, "kinetic_energy_and_motion": "F 32%, Ge 30%, O 29%"}, {"frequency_cm-1": 255, "symmetry": "B1g", "allowed_in": "Raman", "gruneisen_parameter": 0.46, "slope_cm-1_per_GPa": 0.8, "kinetic_energy_and_motion": "F 66%, Al 16%"}, {"frequency_cm-1": 257, "symmetry": "B2u", "allowed_in": "infrared", "gruneisen_parameter": 0.64, "slope_cm-1_per_GPa": 1.1, "kinetic_energy_and_motion": "F 38%, Ge 28%, Al 24%"}, {"frequency_cm-1": 260, "symmetry": "B3g", "allowed_in": "Raman", "gruneisen_parameter": 0.67, "slope_cm-1_per_GPa": 1.2, "kinetic_energy_and_motion": "F 61%, Al 23%"}, {"frequency_cm-1": 264, "symmetry": "B1u", "allowed_in": "infrared", "gruneisen_parameter": 0.88, "slope_cm-1_per_GPa": 1.6, "kinetic_energy_and_motion": "F 45%, O 34%"}, {"frequency_cm-1": 265, "symmetry": "B2g", "allowed_in": "Raman", "gruneisen_parameter": -0.03, "slope_cm-1_per_GPa": -0.1, "kinetic_energy_and_motion": "F 59%, O 20%"}, {"frequency_cm-1": 269, "symmetry": "Ag", "allowed_in": "Raman", "gruneisen_parameter": 1.04, "slope_cm-1_per_GPa": 1.9, "kinetic_energy_and_motion": "F 73%, O 17%"}, {"frequency_cm-1": 279, "symmetry": "Au", "allowed_in": "neither Raman nor infrared", "gruneisen_parameter": 0.8, "slope_cm-1_per_GPa": 1.5, "kinetic_energy_and_motion": "F 50%, Al 26%"}, {"frequency_cm-1": 284, "symmetry": "B3u", "allowed_in": "infrared", "gruneisen_parameter": 0.33, "slope_cm-1_per_GPa": 0.7, "kinetic_energy_and_motion": "F 56%, O 28%"}, {"frequency_cm-1": 289, "symmetry": "Au", "allowed_in": "neither Raman nor infrared", "gruneisen_parameter": 0.43, "slope_cm-1_per_GPa": 0.8, "kinetic_energy_and_motion": "Al 46%, O 38%, F 15%"}, {"frequency_cm-1": 289, "symmetry": "B1u", "allowed_in": "infrared", "gruneisen_parameter": 0.34, "slope_cm-1_per_GPa": 0.7, "kinetic_energy_and_motion": "F 53%, O 42%"}, {"frequency_cm-1": 293, "symmetry": "Ag", "allowed_in": "Raman", "gruneisen_parameter": 1.05, "slope_cm-1_per_GPa": 2.1, "kinetic_energy_and_motion": "O 38%, F 25%, Al 21%"}, {"frequency_cm-1": 295, "symmetry": "B1g", "allowed_in": "Raman", "gruneisen_parameter": 0.8, "slope_cm-1_per_GPa": 1.6, "kinetic_energy_and_motion": "Al 70%, F 26%"}, {"frequency_cm-1": 311, "symmetry": "B2u", "allowed_in": "infrared", "gruneisen_parameter": 0.27, "slope_cm-1_per_GPa": 0.6, "kinetic_energy_and_motion": "O 46%, Al 38%"}, {"frequency_cm-1": 312, "symmetry": "B2g", "allowed_in": "Raman", "gruneisen_parameter": 0.91, "slope_cm-1_per_GPa": 2.0, "kinetic_energy_and_motion": "F 46%, O 45%"}, {"frequency_cm-1": 316, "symmetry": "B3g", "allowed_in": "Raman", "gruneisen_parameter": 0.73, "slope_cm-1_per_GPa": 1.6, "kinetic_energy_and_motion": "F 48%, O 31%"}, {"frequency_cm-1": 319, "symmetry": "B3u", "allowed_in": "infrared", "gruneisen_parameter": 0.45, "slope_cm-1_per_GPa": 1.0, "kinetic_energy_and_motion": "O 53%, Ge 38%"}, {"frequency_cm-1": 322, "symmetry": "B2g", "allowed_in": "Raman", "gruneisen_parameter": 0.32, "slope_cm-1_per_GPa": 0.7, "kinetic_energy_and_motion": "O 34%, Al 27%, F 25%"}, {"frequency_cm-1": 336, "symmetry": "Ag", "allowed_in": "Raman", "gruneisen_parameter": 0.4, "slope_cm-1_per_GPa": 0.9, "kinetic_energy_and_motion": "O 67%, F 18%"}, {"frequency_cm-1": 346, "symmetry": "B1u", "allowed_in": "infrared", "gruneisen_parameter": 1.06, "slope_cm-1_per_GPa": 2.5, "kinetic_energy_and_motion": "O 53%, Al 30%"}, {"frequency_cm-1": 347, "symmetry": "B3u", "allowed_in": "infrared", "gruneisen_parameter": 0.76, "slope_cm-1_per_GPa": 1.8, "kinetic_energy_and_motion": "O 65%"}, {"frequency_cm-1": 349, "symmetry": "B2u", "allowed_in": "infrared", "gruneisen_parameter": 0.76, "slope_cm-1_per_GPa": 1.9, "kinetic_energy_and_motion": "F 58%, O 29%"}, {"frequency_cm-1": 355, "symmetry": "B1g", "allowed_in": "Raman", "gruneisen_parameter": 0.86, "slope_cm-1_per_GPa": 2.1, "kinetic_energy_and_motion": "Al 51%, O 28%, F 19%"}, {"frequency_cm-1": 363, "symmetry": "B1u", "allowed_in": "infrared", "gruneisen_parameter": 0.33, "slope_cm-1_per_GPa": 0.8, "kinetic_energy_and_motion": "O 50%, Ge 33%"}, {"frequency_cm-1": 369, "symmetry": "B3g", "allowed_in": "Raman", "gruneisen_parameter": 0.72, "slope_cm-1_per_GPa": 1.9, "kinetic_energy_and_motion": "Al 57%, O 26%, F 17%"}, {"frequency_cm-1": 372, "symmetry": "B1g", "allowed_in": "Raman", "gruneisen_parameter": 1.2, "slope_cm-1_per_GPa": 3.1, "kinetic_energy_and_motion": "O 75%"}, {"frequency_cm-1": 392, "symmetry": "B3u", "allowed_in": "infrared", "gruneisen_parameter": 0.49, "slope_cm-1_per_GPa": 1.3, "kinetic_energy_and_motion": "Al 33%, F 32%, O 20%"}, {"frequency_cm-1": 393, "symmetry": "Ag", "allowed_in": "Raman", "gruneisen_parameter": 0.72, "slope_cm-1_per_GPa": 1.9, "kinetic_energy_and_motion": "O 84%"}, {"frequency_cm-1": 409, "symmetry": "B1u", "allowed_in": "infrared", "gruneisen_parameter": 0.61, "slope_cm-1_per_GPa": 1.7, "kinetic_energy_and_motion": "O 49%, Al 41%"}, {"frequency_cm-1": 410, "symmetry": "Au", "allowed_in": "neither Raman nor infrared", "gruneisen_parameter": 0.76, "slope_cm-1_per_GPa": 2.2, "kinetic_energy_and_motion": "O 55%, Al 30%"}, {"frequency_cm-1": 412, "symmetry": "B3u", "allowed_in": "infrared", "gruneisen_parameter": 0.61, "slope_cm-1_per_GPa": 1.7, "kinetic_energy_and_motion": "O 71%, Al 17%"}, {"frequency_cm-1": 416, "symmetry": "B2u", "allowed_in": "infrared", "gruneisen_parameter": 0.79, "slope_cm-1_per_GPa": 2.3, "kinetic_energy_and_motion": "Al 45%, F 29%"}, {"frequency_cm-1": 424, "symmetry": "B2g", "allowed_in": "Raman", "gruneisen_parameter": 1.1, "slope_cm-1_per_GPa": 3.2, "kinetic_energy_and_motion": "O 78%"}, {"frequency_cm-1": 433, "symmetry": "B3g", "allowed_in": "Raman", "gruneisen_parameter": 1.12, "slope_cm-1_per_GPa": 3.4, "kinetic_energy_and_motion": "O 41%, Al 37%"}, {"frequency_cm-1": 434, "symmetry": "Ag", "allowed_in": "Raman", "gruneisen_parameter": 0.56, "slope_cm-1_per_GPa": 1.7, "kinetic_energy_and_motion": "O 51%, Al 33%"}, {"frequency_cm-1": 446, "symmetry": "B2g", "allowed_in": "Raman", "gruneisen_parameter": 0.93, "slope_cm-1_per_GPa": 2.9, "kinetic_energy_and_motion": "O 42%, Al 29%, F 20%"}, {"frequency_cm-1": 446, "symmetry": "Au", "allowed_in": "neither Raman nor infrared", "gruneisen_parameter": 0.8, "slope_cm-1_per_GPa": 2.5, "kinetic_energy_and_motion": "Al 43%, O 33%, F 15%"}, {"frequency_cm-1": 455, "symmetry": "B1u", "allowed_in": "infrared", "gruneisen_parameter": 0.78, "slope_cm-1_per_GPa": 2.5, "kinetic_energy_and_motion": "O 51%, Al 27%, F 18%"}, {"frequency_cm-1": 457, "symmetry": "B3g", "allowed_in": "Raman", "gruneisen_parameter": 1.15, "slope_cm-1_per_GPa": 3.6, "kinetic_energy_and_motion": "O 63%, Al 23%"}, {"frequency_cm-1": 465, "symmetry": "B1g", "allowed_in": "Raman", "gruneisen_parameter": 1.06, "slope_cm-1_per_GPa": 3.4, "kinetic_energy_and_motion": "O 45%, F 32%, Al 21%"}, {"frequency_cm-1": 465, "symmetry": "B3g", "allowed_in": "Raman", "gruneisen_parameter": 1.26, "slope_cm-1_per_GPa": 4.1, "kinetic_energy_and_motion": "Al 50%, O 41%"}, {"frequency_cm-1": 467, "symmetry": "B2u", "allowed_in": "infrared", "gruneisen_parameter": 0.8, "slope_cm-1_per_GPa": 2.6, "kinetic_energy_and_motion": "Al 50%, O 38%"}, {"frequency_cm-1": 479, "symmetry": "B2g", "allowed_in": "Raman", "gruneisen_parameter": 0.65, "slope_cm-1_per_GPa": 2.2, "kinetic_energy_and_motion": "Al 75%"}, {"frequency_cm-1": 483, "symmetry": "Au", "allowed_in": "neither Raman nor infrared", "gruneisen_parameter": 1.09, "slope_cm-1_per_GPa": 3.6, "kinetic_energy_and_motion": "O 45%, F 29%, Al 26%"}, {"frequency_cm-1": 483, "symmetry": "Ag", "allowed_in": "Raman", "gruneisen_parameter": 0.76, "slope_cm-1_per_GPa": 2.5, "kinetic_energy_and_motion": "Al 40%, O 35%, F 26%"}, {"frequency_cm-1": 498, "symmetry": "B2u", "allowed_in": "infrared", "gruneisen_parameter": 1.46, "slope_cm-1_per_GPa": 5.0, "kinetic_energy_and_motion": "O 55%, Al 36%"}, {"frequency_cm-1": 508, "symmetry": "B1g", "allowed_in": "Raman", "gruneisen_parameter": 1.2, "slope_cm-1_per_GPa": 4.2, "kinetic_energy_and_motion": "Al 70%, O 20%"}, {"frequency_cm-1": 508, "symmetry": "B3u", "allowed_in": "infrared", "gruneisen_parameter": 0.64, "slope_cm-1_per_GPa": 2.2, "kinetic_energy_and_motion": "Al 44%, O 33%, F 20%"}, {"frequency_cm-1": 522, "symmetry": "B1g", "allowed_in": "Raman", "gruneisen_parameter": 1.15, "slope_cm-1_per_GPa": 4.2, "kinetic_energy_and_motion": "O 89%"}, {"frequency_cm-1": 523, "symmetry": "Ag", "allowed_in": "Raman", "gruneisen_parameter": 1.25, "slope_cm-1_per_GPa": 4.5, "kinetic_energy_and_motion": "Al 80%"}, {"frequency_cm-1": 540, "symmetry": "B3u", "allowed_in": "infrared", "gruneisen_parameter": 0.8, "slope_cm-1_per_GPa": 3.0, "kinetic_energy_and_motion": "Al 76%"}, {"frequency_cm-1": 546, "symmetry": "B1u", "allowed_in": "infrared", "gruneisen_parameter": 0.68, "slope_cm-1_per_GPa": 2.6, "kinetic_energy_and_motion": "Al 54%, F 35%; stretches Al–F"}, {"frequency_cm-1": 548, "symmetry": "B2u", "allowed_in": "infrared", "gruneisen_parameter": 1.51, "slope_cm-1_per_GPa": 5.7, "kinetic_energy_and_motion": "O 57%, Al 26%, F 16%; stretches Al–F"}, {"frequency_cm-1": 553, "symmetry": "Au", "allowed_in": "neither Raman nor infrared", "gruneisen_parameter": 1.17, "slope_cm-1_per_GPa": 4.5, "kinetic_energy_and_motion": "O 70%, Al 26%"}, {"frequency_cm-1": 559, "symmetry": "B2g", "allowed_in": "Raman", "gruneisen_parameter": 0.86, "slope_cm-1_per_GPa": 3.3, "kinetic_energy_and_motion": "O 79%, Al 18%"}, {"frequency_cm-1": 561, "symmetry": "B1u", "allowed_in": "infrared", "gruneisen_parameter": 1.28, "slope_cm-1_per_GPa": 5.0, "kinetic_energy_and_motion": "Al 51%, F 31%, O 18%; stretches Al–F"}, {"frequency_cm-1": 566, "symmetry": "Ag", "allowed_in": "Raman", "gruneisen_parameter": 1.04, "slope_cm-1_per_GPa": 4.1, "kinetic_energy_and_motion": "Al 51%, F 41%; stretches Al–F"}, {"frequency_cm-1": 567, "symmetry": "B3g", "allowed_in": "Raman", "gruneisen_parameter": 1.33, "slope_cm-1_per_GPa": 5.2, "kinetic_energy_and_motion": "O 49%, Al 25%, F 22%"}, {"frequency_cm-1": 570, "symmetry": "B3u", "allowed_in": "infrared", "gruneisen_parameter": 1.12, "slope_cm-1_per_GPa": 4.4, "kinetic_energy_and_motion": "O 37%, F 35%, Al 26%; stretches Al–F"}, {"frequency_cm-1": 577, "symmetry": "Au", "allowed_in": "neither Raman nor infrared", "gruneisen_parameter": 1.41, "slope_cm-1_per_GPa": 5.6, "kinetic_energy_and_motion": "F 47%, O 31%, Al 20%; stretches Al–F"}, {"frequency_cm-1": 579, "symmetry": "B1g", "allowed_in": "Raman", "gruneisen_parameter": 1.12, "slope_cm-1_per_GPa": 4.5, "kinetic_energy_and_motion": "F 42%, O 41%, Al 16%; stretches Al–F"}, {"frequency_cm-1": 582, "symmetry": "Ag", "allowed_in": "Raman", "gruneisen_parameter": 0.93, "slope_cm-1_per_GPa": 3.7, "kinetic_energy_and_motion": "O 51%, Al 30%"}, {"frequency_cm-1": 584, "symmetry": "B2g", "allowed_in": "Raman", "gruneisen_parameter": 1.0, "slope_cm-1_per_GPa": 4.0, "kinetic_energy_and_motion": "Al 66%, O 17%"}, {"frequency_cm-1": 595, "symmetry": "B2u", "allowed_in": "infrared", "gruneisen_parameter": 0.97, "slope_cm-1_per_GPa": 4.0, "kinetic_energy_and_motion": "O 77%, Al 18%"}, {"frequency_cm-1": 607, "symmetry": "B3g", "allowed_in": "Raman", "gruneisen_parameter": 0.92, "slope_cm-1_per_GPa": 3.9, "kinetic_energy_and_motion": "O 82%"}, {"frequency_cm-1": 638, "symmetry": "B2g", "allowed_in": "Raman", "gruneisen_parameter": 0.92, "slope_cm-1_per_GPa": 4.0, "kinetic_energy_and_motion": "F 59%, O 21%, Al 18%; stretches Al–F"}, {"frequency_cm-1": 640, "symmetry": "B2u", "allowed_in": "infrared", "gruneisen_parameter": 0.57, "slope_cm-1_per_GPa": 2.5, "kinetic_energy_and_motion": "F 59%, O 38%; stretches Al–F"}, {"frequency_cm-1": 648, "symmetry": "B3u", "allowed_in": "infrared", "gruneisen_parameter": 0.96, "slope_cm-1_per_GPa": 4.3, "kinetic_energy_and_motion": "F 39%, O 39%, Al 18%; stretches Al–F"}, {"frequency_cm-1": 652, "symmetry": "B3g", "allowed_in": "Raman", "gruneisen_parameter": 0.81, "slope_cm-1_per_GPa": 3.7, "kinetic_energy_and_motion": "F 48%, O 28%, Al 23%; stretches Al–F"}, {"frequency_cm-1": 668, "symmetry": "Au", "allowed_in": "neither Raman nor infrared", "gruneisen_parameter": 0.8, "slope_cm-1_per_GPa": 3.7, "kinetic_energy_and_motion": "O 72%, Al 25%"}, {"frequency_cm-1": 684, "symmetry": "B1g", "allowed_in": "Raman", "gruneisen_parameter": 0.98, "slope_cm-1_per_GPa": 4.7, "kinetic_energy_and_motion": "O 70%, Al 26%"}, {"frequency_cm-1": 686, "symmetry": "B1u", "allowed_in": "infrared", "gruneisen_parameter": 0.98, "slope_cm-1_per_GPa": 4.6, "kinetic_energy_and_motion": "O 65%, Al 28%"}, {"frequency_cm-1": 729, "symmetry": "B3u", "allowed_in": "infrared", "gruneisen_parameter": 1.37, "slope_cm-1_per_GPa": 6.9, "kinetic_energy_and_motion": "O 86%; stretches Ge–O"}, {"frequency_cm-1": 731, "symmetry": "Ag", "allowed_in": "Raman", "gruneisen_parameter": 1.36, "slope_cm-1_per_GPa": 6.9, "kinetic_energy_and_motion": "O 86%; stretches Ge–O"}, {"frequency_cm-1": 737, "symmetry": "B1u", "allowed_in": "infrared", "gruneisen_parameter": 1.21, "slope_cm-1_per_GPa": 6.2, "kinetic_energy_and_motion": "O 84%; stretches Ge–O"}, {"frequency_cm-1": 738, "symmetry": "B2u", "allowed_in": "infrared", "gruneisen_parameter": 1.29, "slope_cm-1_per_GPa": 6.6, "kinetic_energy_and_motion": "O 87%; stretches Ge–O"}, {"frequency_cm-1": 742, "symmetry": "Au", "allowed_in": "neither Raman nor infrared", "gruneisen_parameter": 1.27, "slope_cm-1_per_GPa": 6.5, "kinetic_energy_and_motion": "O 86%; stretches Ge–O"}, {"frequency_cm-1": 808, "symmetry": "B2g", "allowed_in": "Raman", "gruneisen_parameter": 1.06, "slope_cm-1_per_GPa": 5.9, "kinetic_energy_and_motion": "O 81%; stretches Ge–O"}, {"frequency_cm-1": 837, "symmetry": "B1u", "allowed_in": "infrared", "gruneisen_parameter": 0.91, "slope_cm-1_per_GPa": 5.2, "kinetic_energy_and_motion": "O 91%; stretches Ge–O"}, {"frequency_cm-1": 842, "symmetry": "B3u", "allowed_in": "infrared", "gruneisen_parameter": 0.87, "slope_cm-1_per_GPa": 5.1, "kinetic_energy_and_motion": "O 78%; stretches Ge–O"}, {"frequency_cm-1": 845, "symmetry": "Ag", "allowed_in": "Raman", "gruneisen_parameter": 1.0, "slope_cm-1_per_GPa": 5.9, "kinetic_energy_and_motion": "O 92%; stretches Ge–O"}, {"frequency_cm-1": 867, "symmetry": "B3g", "allowed_in": "Raman", "gruneisen_parameter": 0.87, "slope_cm-1_per_GPa": 5.2, "kinetic_energy_and_motion": "O 87%; stretches Ge–O"}, {"frequency_cm-1": 873, "symmetry": "B3u", "allowed_in": "infrared", "gruneisen_parameter": 1.01, "slope_cm-1_per_GPa": 6.1, "kinetic_energy_and_motion": "O 89%; stretches Ge–O"}, {"frequency_cm-1": 875, "symmetry": "B1u", "allowed_in": "infrared", "gruneisen_parameter": 1.02, "slope_cm-1_per_GPa": 6.2, "kinetic_energy_and_motion": "O 87%; stretches Ge–O"}, {"frequency_cm-1": 876, "symmetry": "Ag", "allowed_in": "Raman", "gruneisen_parameter": 0.91, "slope_cm-1_per_GPa": 5.5, "kinetic_energy_and_motion": "O 99%; stretches Ge–O"}, {"frequency_cm-1": 879, "symmetry": "B1g", "allowed_in": "Raman", "gruneisen_parameter": 0.87, "slope_cm-1_per_GPa": 5.3, "kinetic_energy_and_motion": "O 87%; stretches Ge–O"}, {"frequency_cm-1": 879, "symmetry": "B2g", "allowed_in": "Raman", "gruneisen_parameter": 0.93, "slope_cm-1_per_GPa": 5.6, "kinetic_energy_and_motion": "O 91%; stretches Ge–O"}, {"frequency_cm-1": 885, "symmetry": "B2g", "allowed_in": "Raman", "gruneisen_parameter": 0.89, "slope_cm-1_per_GPa": 5.4, "kinetic_energy_and_motion": "O 83%; stretches Ge–O"}], "bulk_modulus_GPa": 145, "percent_change_of_axes_for_1_percent_of_volume": {"a": 0.25, "b": 0.36, "c": 0.39}}, "ground_state": {"method": "r²SCAN", "program": "dft", "energy_above_hull_meV_per_atom": 0, "magnetic_order": "none"}, "notes_on_the_results": {"notes": ["A separate calculation of its harmonic spectrum, by frozen waves, found no imaginary mode at its own wavevectors."]}, "run_times": {"this_property": ["r²SCAN relaxation in a fixed cell, 6 runs (36 atoms, 108 k-points): from 13 s (1 step) to 33 s (5 steps) on 16 vCPUs (AMD EPYC), summing to 2.3 min.", "r²SCAN DFPT Γ-point phonons with their ground state, 3 runs (36 atoms, 24 k-points): 51 to 54 s each on 16 vCPUs (AMD EPYC), summing to 2.6 min.", "Together these used 78 vCPU-minutes."]}}